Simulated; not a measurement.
{"formula": "Ca2Cu2ZrS5", "space_group": "C2/m", "property": "spin–orbit splittings at the band edges", "method": {"name": "r²SCAN with spin–orbit coupling", "program": "dft", "known_error": "In our tests on 11 semiconductors with no atom heavier than tellurium, r²SCAN's split-off energies were typically 5% under the measured ones (in Carrier and Wei, arXiv:cond-mat/0403409), while its gaps are usually too narrow, and its spin splittings have had only one test against measurement (Sakano et al., arXiv:1205.3005)."}, "notes": ["The bands, and so the gap, were made self-consistent with spin–orbit coupling, with no atom moved.", "The crystal has an inversion, which with time reversal keeps every level twofold, so no band's spins are split.", "Coordinates of k are in the reciprocal axes of the conventional cell.", "The remaining notes are on the crystal's structure and ground state.", "r²SCAN puts Cu's and Ag's filled d levels too high, so such a compound's gap is typically 0.6 to 1.1 eV too narrow, and can close."], "structure": {"cell": {"a": 12.559, "b": 3.772, "c": 9.126, "beta": 116.22}, "sites": [["Ca", "4i", 0.1669, 0, 0.7043], ["Cu", "4i", 0.4376, 0, 0.7042], ["Zr", "2a", 0, 0, 0], ["S", "2d", 0, 0.5, 0.5], ["S", "4i", 0.1658, 0, 0.2961], ["S", "4i", 0.3827, 0, 0.0649]], "relaxed_in": "r²SCAN", "starting_structure": "a guess, made by putting other elements into a structure that a learned potential had relaxed, and scaling its cell"}, "values": {"r²SCAN_gap_without_the_coupling_eV": 0.24, "r²SCAN_gap_with_the_coupling_eV": 0.24, "valence_top_at": "Γ", "conduction_bottom_at": "zone-boundary point k = (1, 0, 0)", "valence_spin_splitting_meV": 0, "valence_spin_splitting_coefficient_α_eV_Å": 0, "conduction_spin_splitting_meV": 0, "conduction_spin_splitting_coefficient_α_eV_Å": 0}, "ground_state": {"method": "r²SCAN", "program": "dft", "energy_above_hull_meV_per_atom": 11, "magnetic_order": "none"}, "notes_on_the_results": {"notes": ["Without the coupling, neither edge is a threefold level that lies clear of the other bands, so no split-off energy is given."]}, "run_times": {"this_property": ["r²SCAN+SOC single point with band energies (10 atoms, 108 k-points, with a search for the band edges over many further k-points): 16 s on 16 vCPUs (AMD EPYC)."]}}